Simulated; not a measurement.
{"series": "Sn on Si's site in different crystals", "what_changes": "the host, in order of its band gap", "about": "These values are gathered from the members' own records, and the series may have further members that aren't given here. A pair of members is compared in the methods that have both. The methods disagree on it if two put it in opposite orders, each by more than any stated margin, and it's otherwise too close to tell if one is within that margin. Signs are counted likewise. A percentage is null where the mean size is within the margin. Agreement between methods doesn't show that they're right.", "quantities": [{"quantity": "the acceptor level, at which it turns negative, in eV above the valence-band top", "methods_and_checks": ["Each member is one guest atom in a supercell at one k-point, corrected for the cell's size, and usually by a larger cell in r²SCAN, which in narrow gaps has four. With VASP its structures were searched for in PBEsol and relaxed in r²SCAN, with rVV10 where that is named. The hybrids HSE06 and DD-RSH-CAM, in our DFT code, start mainly from those and from each other's, and r²SCAN's levels are set against HSE06's band edges, so the three aren't independent. Spin–orbit coupling is left out. Where an element has several sites, members may be on different ones. A value that isn't settled is left out, and the members' own records have further doubts. On 104 measured levels r²SCAN was 14% of the gap off on average, which passed our mark. It missed on 3d metals on a site and in Ge. On 105 measured levels HSE06 was 13% of the gap off on average, which passed our mark. It missed on 3d metals on a site, on interstitials and in Ge. On 98 measured levels DD-RSH-CAM was 16% of the gap off on average, which passed our mark. It missed on 3d metals on a site, on interstitials, in Ge, on single acceptors, on interstitial hydrogen and on 3d metals. The tests of the method as it's run here weren't blind: the calculation, and our rules for which values count, were refined after results on those cases had been seen, though nothing was fitted to them. In earlier blind tests against measurement, all three passed our mark on hydrogen and missed it on single donors, and r²SCAN passed it on 3d metals and missed it on single acceptors. A level in the gap is never negative, so the tally of signs says nothing here."], "members": [{"member": "MoSi2 (P6_222)", "note": "None was found in each method."}, {"member": "RuSi (P2_13)", "note": "A spread carrier makes it less sure in HSE06 and DD-RSH-CAM. None is counted, though there may be one, in r²SCAN.", "HSE06": 0.48, "DD-RSH-CAM": 0.31}, {"member": "GeSi3 (P-4m2)", "note": "None was found in each method."}, {"member": "GeSi (F-43m)", "note": "None was found in each method."}, {"member": "Si (Fd-3m)", "note": "None was found in each method."}, {"member": "SiC (F-43m)", "note": "None was found in each method."}, {"member": "SiC (P6_3mc)", "note": "None was found in each method."}, {"member": "Si2CN4 (Aea2)", "note": "It is (0/−2) in each method.", "r²SCAN": 3.65, "HSE06": 3.73, "DD-RSH-CAM": 4.83}, {"member": "Si3N4 (P6_3/m)", "note": "It is (0/−2) in each method.", "r²SCAN": 4.25, "HSE06": 4.28, "DD-RSH-CAM": 5.07}, {"member": "ZrSiO4 (I4_1/amd)", "note": "It is (0/−2) in each method.", "r²SCAN": 5.16, "HSE06": 5.31, "DD-RSH-CAM": 6.49}, {"member": "Si3N4 (P31c)", "note": "It is (0/−2) in each method.", "r²SCAN": 4.5, "HSE06": 4.5, "DD-RSH-CAM": 5.31}, {"member": "Si2ON2 (Cmc2_1)", "note": "It is (0/−2) in r²SCAN and DD-RSH-CAM. It isn't settled in HSE06.", "r²SCAN": 4.74, "DD-RSH-CAM": 5.88}, {"member": "HfSiO4 (I4_1/amd)", "note": "It is (0/−2) in r²SCAN and DD-RSH-CAM. It isn't settled in HSE06.", "r²SCAN": 5.36, "DD-RSH-CAM": 6.72}, {"member": "SiO2 (P3_221)", "note": "It is (0/−2) in r²SCAN and DD-RSH-CAM. It isn't settled in HSE06. It was also given starting structures that our other runs suggested, which other members may have lacked.", "r²SCAN": 6.1, "DD-RSH-CAM": 8.46}], "agreement": {"margin": 0.05, "all methods": {"on_each_member's_sign": {"agree": 8, "disagree": 0}, "on_each_pair's_order": {"agree": 25, "disagree": 0}}, "r²SCAN against DD-RSH-CAM": {"on_each_member's_sign": {"agree": 7, "disagree": 0}, "on_each_pair's_order": {"agree": 21, "disagree": 0}, "mean_difference": -1.29, "mean_absolute_difference_as_percent_of_the_mean_size": 21.0, "mean_absolute_difference_in_changes_between_members_as_percent_of_their_mean_size": 38.5}, "HSE06 against DD-RSH-CAM": {"on_each_member's_sign": {"agree": 5, "disagree": 0}, "on_each_pair's_order": {"agree": 10, "disagree": 0}, "mean_difference": -0.742, "mean_absolute_difference_as_percent_of_the_mean_size": 18.4, "mean_absolute_difference_in_changes_between_members_as_percent_of_their_mean_size": 23.4}}}, {"quantity": "formation energy from the elements at 0 K, with the Fermi level in mid-gap, in eV", "methods_and_checks": ["The guest comes from its element at 0 K, and any atom that it replaces returns to its own, so no compound limits their chemical potentials. The Fermi level is in the middle of HSE06's gap, and each method has its own lowest charge there. The elements have r²SCAN's structures and magnetic orders in each method, but for weak moments and moves worth under 0.05 eV, and any change that r²SCAN found in a larger supercell is added in each. Unless it's noted otherwise, the r²SCAN and rev-vdW-DF2 values are VASP's, shifted by our DFT code's difference from it on single points in r²SCAN. The HSE06 value comes from the same code and supercells as its levels, with no dispersion forces. The rev-vdW-DF2 value comes from single points in VASP on r²SCAN's structures and spins, at each charge within 0.5 eV of the lowest in r²SCAN. HSE06's and rev-vdW-DF2's formation energies haven't been checked against measurements."], "members": [{"member": "MoSi2 (P6_222)", "r²SCAN": 2.21, "HSE06": 2.14, "rev-vdW-DF2": 2.18}, {"member": "RuSi (P2_13)", "r²SCAN": 2.14, "HSE06": 2.07, "rev-vdW-DF2": 2.08}, {"member": "GeSi3 (P-4m2)", "r²SCAN": 0.5, "HSE06": 0.49, "rev-vdW-DF2": 0.56}, {"member": "GeSi (F-43m)", "r²SCAN": 0.39, "HSE06": 0.4, "rev-vdW-DF2": 0.48}, {"member": "Si (Fd-3m)", "r²SCAN": 0.66, "HSE06": 0.64, "rev-vdW-DF2": 0.7}, {"member": "SiC (F-43m)", "r²SCAN": 3.04, "HSE06": 3.0, "rev-vdW-DF2": 3.04}, {"member": "SiC (P6_3mc)", "r²SCAN": 3.03, "HSE06": 2.98, "rev-vdW-DF2": 3.03}, {"member": "Si2CN4 (Aea2)", "r²SCAN": 4.09, "HSE06": 4.15, "rev-vdW-DF2": 3.97}, {"member": "Si3N4 (P6_3/m)", "r²SCAN": 4.46, "HSE06": 4.43, "rev-vdW-DF2": 4.52}, {"member": "ZrSiO4 (I4_1/amd)", "r²SCAN": 6.22, "HSE06": 6.17, "rev-vdW-DF2": 6.15}, {"member": "Si3N4 (P31c)", "r²SCAN": 4.36, "HSE06": 4.36, "rev-vdW-DF2": 4.39}, {"member": "Si2ON2 (Cmc2_1)", "r²SCAN": 4.65, "rev-vdW-DF2": 4.46}, {"member": "HfSiO4 (I4_1/amd)", "r²SCAN": 6.3, "rev-vdW-DF2": 6.31}, {"member": "SiO2 (P3_221)", "note": "It was also given starting structures that our other runs suggested, which other members may have lacked.", "r²SCAN": 5.07, "rev-vdW-DF2": 4.77}], "agreement": {"margin": 0.1, "all methods": {"on_each_member's_sign": {"agree": 14, "disagree": 0}, "on_each_pair's_order": {"agree": 84, "disagree": 0, "too_close_to_tell": 7}}, "rev-vdW-DF2 against r²SCAN": {"on_each_member's_sign": {"agree": 14, "disagree": 0}, "on_each_pair's_order": {"agree": 84, "disagree": 0, "too_close_to_tell": 7}, "mean_difference": -0.0343, "mean_absolute_difference_as_percent_of_the_mean_size": 2.2, "mean_absolute_difference_in_changes_between_members_as_percent_of_their_mean_size": 5.1}, "HSE06 against r²SCAN": {"on_each_member's_sign": {"agree": 11, "disagree": 0}, "on_each_pair's_order": {"agree": 51, "disagree": 0, "too_close_to_tell": 4}, "mean_difference": -0.0245, "mean_absolute_difference_as_percent_of_the_mean_size": 1.3, "mean_absolute_difference_in_changes_between_members_as_percent_of_their_mean_size": 2.0}}}]}